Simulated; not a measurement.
{"formula": "Sr6Au5Sn", "space_group": "Immm", "property": "electric field gradients and quadrupole couplings", "method": {"name": "r²SCAN", "program": "dft", "known_error": "In our tests on 74 crystals, 83 quadrupole couplings of various elements lay typically 10% from the measured ones, and within 25% four times in five, though small ones can be far off."}, "notes": ["Spin–orbit coupling is left out, which can move the gradients at and beside Au and Sn. In our tests it moved some heavy elements' by next to nothing, and Bi's in Bi₂Se₃ by over half."], "caution": "Some of these results are doubtful; see the notes after them.", "values": {"sites": null}, "structure": {"cell": {"a": 5.395, "b": 7.81, "c": 16.316}, "sites": [["Sr", "4g", 0, 0.242, 0], ["Sr", "8l", 0, 0.2524, 0.3314], ["Au", "2b", 0, 0.5, 0.5], ["Au", "4i", 0, 0, 0.1669], ["Au", "4j", 0.5, 0, 0.336], ["Sn", "2c", 0.5, 0.5, 0]], "relaxed_in": "r²SCAN", "starting_structure": "a calculated one from the Alexandria database"}, "ground_state": {"method": "r²SCAN", "program": "dft", "energy_above_hull_meV_per_atom": 67, "magnetic_order": "none"}, "notes_on_the_results": {"notes": ["The gradients are for atoms at rest. Vzz is the tensor's principal value of largest size, in 10²¹ V/m², and η its asymmetry. C_Q is the size of eQVzz/h, for ¹⁹⁷Au, which has spin 3/2 and Q = +547 mb (Stone, IAEA, INDC(NDS)-0833, 2021). A site's number counts its element's sites in the structure's order. None is given as a value, since a gradient at Au didn't settle.", "At Au1, Vzz = +9.46 along a and η = 0.08, so ¹⁹⁷Au has C_Q = 125 MHz and its NQR line at 62.6 MHz.", "The gradient at Au2 didn't settle, since its Vzz of about −2.73 changes by 1.06 on a coarser mesh of k-points.", "The gradient at Au3 didn't settle, since its Vzz of about +2.31 changes by 0.92 on a coarser mesh of k-points.", "By Löwdin's projections, Au1's d orbitals hold 9.72 electrons, and dxy + dx²−y² − (dxz + dyz)/2 − dz² is +0.01, with z along the axis of Vzz. These counts move charge from anions to cations, so they compare only between sites with like neighbours, and to about 0.03 electron. A positive imbalance makes Vzz more positive, but uneven p orbitals, which aren't counted, often outweigh it.", "Vzz at other sites: Sr1 +2.03 (with η = 0.90, so of unsure sign), Sr2 −2.59, Sn −8.35 (with η = 0.83, so of unsure sign).", "At another element's site that isn't called unsure, a coarser mesh of k-points may change the gradient by up to a quarter, or by 0.04 × 10²¹ V/m² where it is small."]}, "run_times": {"this_property": ["r²SCAN single point with electric field gradients (12 atoms, 540 k-points, 800 eV cutoff): 58 s on 16 vCPUs (AMD EPYC).", "r²SCAN single point with electric field gradients (12 atoms, 243 k-points, 800 eV cutoff): 65 s on 4 vCPUs (AMD EPYC).", "r²SCAN single point (12 atoms, 243 k-points): 44 s on 4 vCPUs (AMD EPYC).", "Together these used 23 vCPU-minutes."]}}